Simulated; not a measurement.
{"formula": "KBa2PaS5", "space_group": "Immm", "property": "refractive index and optical absorption", "method": {"name": "r²SCAN+rVV10 by independent particles, moved to HSE06's gap, without excitons, local fields, phonons or spin–orbit coupling", "program": "dft", "known_error": "In our tests on 54 crystals with direct gaps over 1.2 eV, it missed the refractive index measured below the gap by 3% on average, while Abbe numbers were about a quarter too high, and absorption near the edge was often only half the measured."}, "notes": ["If p, d or f levels of Pa form a band edge, spin–orbit coupling mixes them, which can brighten a weak or forbidden transition, though not one that parity forbids, and can shrink the spread between polarisations. r²SCAN+rVV10 misplaces the f levels of Pa, so the transitions from or to them are unreliable.", "The onsets share the error of HSE06's gap. In our three tests on gaps that end in an empty f level, HSE06 without spin–orbit coupling lay 0 to 1.1 eV above the measured optical gap.", "Coordinates of k are in the reciprocal axes of the conventional cell.", "The remaining notes are on the crystal's structure and ground state.", "Few compounds of Pa have been made, so a missing competing phase is likelier than usual.", "The gap in r²SCAN+rVV10 is typically 20 to 30% too narrow, by our tests.", "With spin–orbit coupling a gap in r²SCAN+rVV10 is usually too narrow, so it needn't be nearer the real one than the gap without."], "caution": "Some of these results are doubtful; see the notes after them.", "structure": {"cell": {"a": 5.165, "b": 7.542, "c": 14.871}, "sites": [["K", "2a", 0, 0, 0], ["Ba", "4j", 0.5, 0, 0.2882], ["Pa", "2c", 0.5, 0.5, 0], ["S", "2d", 0.5, 0, 0.5], ["S", "8l", 0, 0.2352, 0.3692]], "relaxed_in": "r²SCAN+rVV10", "starting_structure": "a calculated one from the Alexandria database"}, "values": {"refractive_index_at_long_wavelengths": 2.19, "electronic_permittivity": 4.81, "refractive_index_at_589_nm": 2.35, "refractive_index_at_589_nm_by_polarisation": {"along a": 2.35, "along b": 2.3, "along c": 2.4}, "birefringence_at_long_wavelengths": 0.101, "birefringence_at_589_nm": 0.107, "abbe_number": null, "onset_of_direct_absorption_at_1_per_μm_eV": 2.72, "onset_above_band_gap_eV": 0.25, "onset_of_direct_absorption_at_10_per_μm_eV": 3.12, "direct_absorption_at_589_nm_per_μm": 0, "efficiency_of_an_ideal_solar_cell_0.5_μm_thick_by_direct_absorption_percent": 7.7}, "ground_state": {"method": "r²SCAN+rVV10", "program": "dft", "energy_above_hull_meV_per_atom": 60, "magnetic_order": "none"}, "notes_on_the_results": {"notes": ["Every transition is moved up by 0.76 eV, which makes the least direct gap 2.62 eV, as in HSE06. The band gap in HSE06 is 2.47 eV, and without phonons nothing is absorbed between the two.", "The transition across r²SCAN+rVV10's least direct gap, at the zone-boundary point k = (0.5, 0, 0.5), is weak: its Kane energy 2|p|²/m is 0.02 eV, as a mean over polarisations (0.00 along a, 0.06 along b and 0.00 along c). The first transition at that point whose mean Kane energy is 1 eV or more lies 0.98 eV higher.", "Some polarisation reaches 1 per μm at 2.69 eV, and at 2.83 eV all of them do, a spread of 0.13 eV. By axis, it is first reached at 2.73 eV along a, 2.69 eV along b and 2.83 eV along c.", "Up to 10 eV, the mean ε₂, smoothed by 0.1 eV, has peaks of 4.2 at 3.6 eV, 7.8 at 5.8 eV and 5.4 at 7.8 eV.", "The mean index rises by 0.1747 from 656 to 486 nm, for an Abbe number of 7.7, which doesn't count, since the crystal absorbs at or near those wavelengths.", "Sunlight (AM1.5G) offers 6.6 mA/cm² above the band gap of 2.47 eV, of which a film 500 nm thick on a mirror, with no reflection at its front, absorbs 3.9 by direct transitions. With only the radiative loss of a perfect absorber with that gap, a film's efficiency would be 7.7%.", "Spin–orbit coupling, which is left out, narrows the least direct gap by 0.13 eV, and may move the onsets by as much."]}, "run_times": {"this_property": ["HSE06 single point with band energies, 2 runs (9 atoms, 45 k-points): 2.1 min (bands at 1 k-point) and 4.0 min (bands at 7 k-points) on 16 vCPUs (Intel Xeon).", "r²SCAN+rVV10 single point with independent-particle optics (9 atoms, 72 k-points, 36-point k-mesh for the optics, 109 bands, k·p interpolation between the k-points): 91 s on 4 vCPUs (Intel Xeon).", "r²SCAN+rVV10 single point with independent-particle optics (9 atoms, 72 k-points, 1 k-point for the optics, 40 empty bands): 59 s on 4 vCPUs (Intel Xeon).", "Together these used 1.8 vCPU-hours."]}}